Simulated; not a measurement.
{"formula": "SrCa7Mn6Cr2O23", "space_group": "P1", "property": "band gap", "method": {"name": "HSE06, without phonons or spin–orbit coupling", "program": "dft", "known_error": "In our tests on 44 magnetic insulators of 3d metals, HSE06 missed the measured gap, mostly an edge of absorption, by 0.7 eV on average, and was usually too wide."}, "notes": ["The least direct gap is taken within one spin.", "HSE06 can hold up moments and open a false gap in a compound that is really a metal, as many with one d electron or a mixed valence are.", "Coordinates of k are in the reciprocal axes of the conventional cell.", "The remaining notes are on the crystal's structure and ground state.", "r²SCAN+U can choose the wrong magnetic order, or give one to a crystal that really has none."], "caution": "The crystal's structure or ground state is in some doubt; see the notes after the results.", "values": {"band_gap_eV": 1.66, "gap_type": "indirect, but nearly direct", "valence_top_at": "zone-boundary point k = (0.5, 0, 0)", "conduction_bottom_at": "Γ", "least_direct_gap_eV": 1.67, "least_direct_gap_at": "Γ", "sizes_of_the_largest_moments_within_atomic_spheres_μB": {"Mn": 3.22, "Cr": 2.36}}, "structure": {"cell": {"a": 7.474, "b": 7.551, "c": 7.553, "alpha": 89.95, "beta": 89.77, "gamma": 89.73}, "sites": [["Sr", "1a", -0.0042, 0.0003, 0.0024], ["Ca", "1a", 0.0182, 0.5171, 0.9897], ["Ca", "1a", 0.4489, 0.4862, 0.4954], ["Ca", "1a", 0.4743, 0.9628, 0.4963], ["Ca", "1a", 0.4858, 0.9941, 0.9985], ["Ca", "1a", 0.507, 0.505, 0.9965], ["Ca", "1a", 0.9859, 0.4777, 0.5027], ["Ca", "1a", 0.9873, 0.9737, 0.5042], ["Mn", "1a", 0.2416, 0.737, 0.2476], ["Mn", "1a", 0.243, 0.2383, 0.7514], ["Mn", "1a", 0.2431, 0.7395, 0.7471], ["Mn", "1a", 0.7375, 0.2437, 0.7411], ["Mn", "1a", 0.7408, 0.7369, 0.745], ["Mn", "1a", 0.7426, 0.733, 0.2423], ["Cr", "1a", 0.2389, 0.2388, 0.2505], ["Cr", "1a", 0.7302, 0.2489, 0.2718], ["O", "1a", 0.1958, 0.2647, -0.0057], ["O", "1a", 0.2068, 0.4948, 0.2811], ["O", "1a", 0.2107, 0.4899, 0.7162], ["O", "1a", 0.2186, 0.7716, 0.4988], ["O", "1a", 0.273, 0.7086, 0.9957], ["O", "1a", 0.2753, 0.9867, 0.7754], ["O", "1a", 0.2737, 0.9818, 0.2234], ["O", "1a", 0.2894, 0.2139, 0.508], ["O", "1a", 0.4929, 0.2776, 0.2075], ["O", "1a", 0.4929, 0.7048, 0.7092], ["O", "1a", 0.494, 0.2668, 0.8038], ["O", "1a", 0.4932, 0.7044, 0.2787], ["O", "1a", 0.7031, 0.7642, 0.9888], ["O", "1a", 0.6991, 0.305, 0.4874], ["O", "1a", 0.7094, 0.9925, 0.7182], ["O", "1a", 0.7106, 0.0203, 0.228], ["O", "1a", 0.7788, 0.4905, 0.7803], ["O", "1a", 0.777, 0.45, 0.163], ["O", "1a", 0.7804, 0.7207, 0.4935], ["O", "1a", 0.9905, 0.2085, 0.7134], ["O", "1a", 0.9936, 0.7689, 0.7747], ["O", "1a", 0.9929, 0.7614, 0.2167], ["O", "1a", 0.9807, 0.2081, 0.2991]], "relaxed_in": "r²SCAN+U (U = 1.7 eV on Mn and 1 eV on Cr)", "starting_structure": "a calculated one from the Alexandria database"}, "ground_state": {"method": "r²SCAN+U", "program": "dft", "energy_above_hull_meV_per_atom": 55, "band_gap_eV": 0.46, "magnetic_order": "ferrimagnetic", "kind_of_order_is_decided_in_this_method": false}, "notes_on_the_results": {"notes": ["Both edges belong to the majority spin.", "The remaining notes are on the crystal's structure and ground state.", "The magnetic order is undecided, since the lowest states are too close to rank with confidence."]}, "run_times": {"this_property": ["HSE06 single point with band energies (39 atoms, 16 k-points, bands at 3 k-points, spin-polarised): 3.3 min on 16 vCPUs (AMD EPYC)."]}}